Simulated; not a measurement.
{"formula": "Mg6Zn5", "space_group": "C2/m", "property": "Bader charges", "method": {"name": "r²SCAN, with Bader's analysis of the density", "program": "our DFT code", "known_error": "In our tests on over 100 crystals, our DFT code's and VASP's mean charges of an element differed by 0.01 e in the median, and by about 0.3 e at most, in perchlorates, where our DFT code's match a calculation with all the electrons."}, "notes": ["Sites are numbered by element in the order of the structure's list, and are given only where an element's atoms differ by 0.05 e or more.", "A Bader charge is not an oxidation state: in a salt it's usually smaller, and in an alloy it also counts how the atoms share the space.", "Our own script averages the atoms' charges, and gives any maximum of the density on a bond between two like atoms of a non-metal or metalloid to those atoms.", "Electrons between the atoms, as in an electride, count as an atom's unless the density has a maximum there."], "values": {"mean_charges_e": {"Mg": 1.48, "Zn": -1.78}, "charges_of_unlike_sites_e": {"Zn1": -2.2, "Zn2": -1.37, "Zn3": -1.98}, "mean_basin_volumes_Å3": {"Mg": 7.4, "Zn": 31.8}}, "structure": {"cell": {"a": 14.077, "b": 6.53, "c": 4.591, "beta": 105.56}, "sites": [["Mg", "4g", 0, 0.2606, 0], ["Mg", "8j", 0.1581, 0.2585, 0.6291], ["Zn", "2c", 0, 0, 0.5], ["Zn", "4i", 0.1709, 0, 0.1313], ["Zn", "4i", 0.324, 0, 0.8607]], "relaxed_in": "r²SCAN", "starting_structure": "a calculated one from the Alexandria database"}, "ground_state": {"method": "r²SCAN", "program": "our DFT code", "energy_above_hull_meV_per_atom": 65, "magnetic_order": "none"}, "run_times": {"this_property": ["Our DFT code, r²SCAN single point with Bader charges (11 atoms, 480 k-points): 19 s on 16 vCPUs (AMD EPYC)."]}}